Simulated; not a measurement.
{"formula": "Ca2MnNi3Ge4", "space_group": "P-4m2", "property": "plasma frequency and Fermi velocity", "method": {"name": "r²SCAN", "program": "The DFT code and BoltzTraP2 26.3.1", "known_error": "In our tests on 28 metals, its plasma frequencies missed the measured ones by 13% in the median and were mostly too high, most of all in the magnets Fe and FeSn, at 1.7 and 2.6 times the measured."}, "notes": ["BoltzTraP2 interpolated the bands from 748 irreducible k-points. The sums over the Fermi surface are at 300 K, without spin–orbit coupling, averaged over magnetic domains. The plasma frequency is Drude's, unscreened. All electrons are taken to have one mean free path λ, which isn't calculated. Correlations that make electrons heavier are left out.", "These are the figures of the magnetic order that is given, and can change much with that order.", "The remaining notes are on the crystal's structure and ground state.", "A non-collinear magnetic order, of which none was calculated, may be lower.", "r²SCAN can give a metal moments that are too large, or that the real one lacks, and can choose the wrong order."], "structure": {"cell": {"a": 4.062, "c": 10.094}, "sites": [["Ca", "2g", 0, 0.5, 0.2562], ["Mn", "1a", 0, 0, 0], ["Ni", "1b", 0.5, 0.5, 0], ["Ni", "2g", 0, 0.5, 0.6222], ["Ge", "1c", 0.5, 0.5, 0.5], ["Ge", "1d", 0, 0, 0.5], ["Ge", "2g", 0, 0.5, 0.8585]], "relaxed_in": "r²SCAN", "starting_structure": "a calculated one from the Alexandria database"}, "values": {"plasma_frequency_eV": 3.1, "rms_fermi_velocity_1e5_m_per_s": 3.57, "resistivity_times_mean_free_path_1e-16_ohm_m2": 19.3, "lowest_plasma_frequency_eV": 2.18, "highest_plasma_frequency_eV": 3.47, "resistivity_times_mean_free_path_along_best_axis_1e-16_ohm_m2": 15.6, "resistivity_times_mean_free_path_along_worst_axis_1e-16_ohm_m2": 36.2}, "ground_state": {"method": "r²SCAN", "program": "dft", "energy_above_hull_meV_per_atom": 42, "magnetic_order": "antiferromagnetic"}, "notes_on_the_results": {"notes": ["The plasma frequency is 3.47 eV in the ab plane and 2.18 along c, with a root mean square of 3.10. On their own k-mesh, these sums have 0.48 states per eV and atom at the Fermi level.", "The resistivity times λ is 15.6 × 10⁻¹⁶ Ω m² in the ab plane and 36.2 along c, with a harmonic mean of 19.3."]}, "run_times": {"this_property": ["r²SCAN single point with band energies, 8 runs (20 atoms, 288 k-points, spin-polarised): from 91 s (bands at 51 k-points) to 4.3 min (bands at 320 k-points) on 16 vCPUs (AMD EPYC), summing to 27 min.", "BoltzTraP2, band interpolation and Boltzmann transport, 4 runs (20 atoms, 24 bands): from 3 s (51 irreducible k-points) to 8 s (748 irreducible k-points) on 4 vCPUs (AMD EPYC), summing to 18 s.", "Together these used 7.3 vCPU-hours."]}}